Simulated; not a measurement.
{"formula": "MnGa", "space_group": "C2/m", "property": "Bader charges", "method": {"name": "r²SCAN, with Bader's analysis of the density", "program": "our DFT code", "known_error": "In our tests on over 100 crystals, our DFT code's and VASP's mean charges of an element differed by 0.01 e in the median, and by about 0.3 e at most, in perchlorates, where our DFT code's match a calculation with all the electrons."}, "notes": ["A Bader charge is not an oxidation state: in a salt it's usually smaller, and in an alloy it also counts how the atoms share the space.", "Our own script averages the atoms' charges, and gives any maximum of the density on a bond between two like atoms of a non-metal or metalloid to those atoms.", "Electrons between the atoms, as in an electride, count as an atom's unless the density has a maximum there.", "The remaining notes are on the crystal's structure and ground state.", "r²SCAN can give a metal moments that are too large, or that the real one lacks, and can choose the wrong order.", "r²SCAN's large moments on Mn made several metals' volumes over 5% too large in our tests."], "caution": "The crystal's structure or ground state is in some doubt; see the notes after the results.", "values": {"mean_charges_e": {"Mn": 0.31, "Ga": -0.31}, "mean_basin_volumes_Å3": {"Mn": 12.9, "Ga": 15.8}}, "structure": {"cell": {"a": 17.987, "b": 2.82, "c": 4.512, "beta": 90.32}, "sites": [["Mn", "4i", 0.0608, 0, 0.1895], ["Mn", "4i", 0.1848, 0, 0.5709], ["Ga", "4i", 0.3135, 0, 0.9193], ["Ga", "4i", 0.4379, 0, 0.3097]], "relaxed_in": "r²SCAN", "starting_structure": "a calculated one from the Alexandria database"}, "ground_state": {"method": "r²SCAN", "program": "our DFT code", "energy_above_hull_meV_per_atom": 49, "magnetic_order": "antiferromagnetic"}, "notes_on_the_results": {"notes": ["The remaining notes are on the crystal's structure and ground state.", "The crystal lies 49 meV per atom above another structure of this formula, one from the Materials Project in space group P4/mmm."]}, "run_times": {"this_property": ["Our DFT code, r²SCAN single point with Bader charges (16 atoms, 384 k-points, spin-polarised): 66 s on 16 vCPUs (AMD EPYC)."]}}